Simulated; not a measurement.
{"material": "HfO2 with Sn on 6.25% of the cation sites and uncompensated vacancies on 3.12% of the O sites, stress-free", "series": ["HfO2 with 2 Sn on cation sites and n uncompensated anion vacancies, in a cell of 32 formula units, stress-free: the number n changes", "Fluorite oxides with 2 Sn on cation sites and 2 uncompensated anion vacancies, in a cell of 32 formula units, stress-free: the host changes", "HfO2 with 2 X on cation sites and 2 uncompensated anion vacancies, in a cell of 32 formula units, stress-free: the element X changes", "HfO2 with n Sn on cation sites and 2 uncompensated anion vacancies, in a cell of 32 formula units, stress-free: the number n changes"], "method": "Plane-wave PAW DFT in our DFT code, with static nuclei, in a neutral periodic cell of 32 formula units, Hf30Sn2O62. Structures were searched with the learned potential PET-MAD, which also proposed the steps, and relaxed on r²SCAN+rVV10's forces at the k-point (¼, ¼, ¼). Values in r²SCAN, PBEsol and LDA are each relaxed again in that functional, on its own lattice, and HSE06's are single points on the r²SCAN+rVV10 structures. Energies, gaps and charges are taken on four k-points that include Γ, after a search for lower electronic states, which also tries spin in the main method, and in the others if the gap is narrow. A gap is between the last filled and the first empty level there, a defect's included. The smooth cutoff is centred at 570 eV, or 510 eV in HSE06. The cell's edges are free and its angles held. The polar phase's long axis is a, its polar and spacer layers alternate along b, and its polar axis is c. Space groups are those of the pure oxides. The starting state was tested for a plateau by relaxing its atoms further, towards 0.001 eV/Å, and then its cell if they moved, and any fall of over 0.5 meV per formula unit was kept. The reversed states and any minimum on a route weren't tested so. The cations are in one fixed quasi-random arrangement. Coordinations are Hoppe's effective ones, with their weighted bond lengths. The dopants' and vacancies' sites aren't searched again in the reversed state, so it can differ in energy. Uniform reversal is a climbing elastic band on which the rows of anions along c are held in step, as is the ions' net shift along a and b. The atoms are otherwise free. A barrier is its top over the starting state. That top wasn't tested for a second unstable direction, so a lower way may lie beside it. The polarisation is half the charge that a reversal moves along c, by Berry phases. Those phases, and the images' and the reversed state's energies, are at (¼, ¼, ¼). The steepest slope is the field along c at which the band's own path would run downhill throughout. Nothing is relaxed in a field, so it only estimates the intrinsic coercive field. Real films switch by nuclei and moving walls, at lower fields. The free path holds no atoms, and its barrier depends on the cell's size. It was searched with PET-MAD, on which its way between the saddles rests. The other methods have only the saddle that is highest in the main one.", "known_errors": ["The checks against measurements give mean differences, for r²SCAN+rVV10 unless another method is named. Our marks were set beforehand. A value's is in brackets, and changes between compositions or stresses have to be within 50% of their size, with 80% going the right way.", "The polarisation by the tetragonal route, against spontaneous ones inferred from Y-doped HfO2 films: 12% off on 3 values (mark 20%). This met our marks.", "That polarisation, against √3 times the remanent one of (111) HfO2 films with Ce, Y or Zr: 2.1 times as large on 5 values (mark 20%); the changes are 46% off; 2 of 2 go the right way. This missed our marks. A remanent value counts only the part of a film that is polar and switches.", "The steepest slope of a uniform reversal's energy against its polarisation, on the route where it's least, against the coercive fields along c of (111) HfO2 films with Ce, Y or Zr: 7.7 times as large on 5 values (mark 50%). This missed our marks. Films switch by nuclei and moving walls.", "Barriers have no measured values. Other dopants weren't checked, nor the effects of vacancies or strain.", "VASP's r²SCAN+rVV10 differs by 4% on 22 barriers (of 74 meV per formula unit on average).", "In undoped crystals, on 24 barriers (of 106 meV per formula unit on average), the differences from the RPA are 5% for r²SCAN+rVV10, 7% for r²SCAN, 5% for PBEsol, 9% for LDA and 12% for HSE06.", "The free path is searched twice, the second time harder, and the lower sound one is kept. ", "Our DFT code warns that the Berry phases' mesh is coarse, but 2×2×4 k-points changed 15 polarisations by 0.3% at most.", "Another quasi-random arrangement of the dopants changed 48 uniform barriers by 11% on average, and 37 meV per formula unit at most."], "starting_state": {"r²SCAN+rVV10": {"a_b_c_A": [5.25, 5.002, 5.062], "volume_per_cation_site_A3": 33.23, "by_element": {"Sn": {"coordination": 4.8, "bond_A": 2.264, "bader_charge_e": 1.45}, "Hf": {"coordination": 6.6, "bond_A": 2.125, "bader_charge_e": 2.72}, "O": {"coordination": 3.4, "bond_A": 2.128, "bader_charge_e": -1.36}}, "mean_anion_shifts_from_fluorite_A": {"tetragonal_along_a": 0.353, "polar_along_c": 0.276, "antipolar_along_c": 0.287}}, "gap_eV": {"r²SCAN+rVV10": 2.97, "HSE06": 3.62}}, "uniform_reversal": {"by the tetragonal structure": {"motion": "The threefold oxygens go back through their fluorite sites, and the same layers end polar.", "barrier_meV_per_formula_unit": {"r²SCAN+rVV10": 80.7, "r²SCAN": 76.7, "PBEsol": 75.6, "LDA": 78.7, "HSE06": 72.7}, "polarisation_uC_per_cm2": {"r²SCAN+rVV10": 45.7, "r²SCAN": 43.5, "PBEsol": 45.8, "LDA": 48.4}, "steepest_slope_as_a_field_there_and_back_MV_per_cm": {"r²SCAN+rVV10": [15.4, 10.0], "r²SCAN": [14.7, 9.0], "PBEsol": [15.3, 9.2], "LDA": [16.0, 10.1]}, "reversed_state's_energy_meV_per_formula_unit": {"r²SCAN+rVV10": 59.3, "r²SCAN": 57.8, "PBEsol": 56.6, "LDA": 59.0}, "r²SCAN+rVV10": {"tetragonal_minimum": "a distorted one, in which only 49% of the Hf and Zr that could have eight bonds keep them", "anions'_mean_travel_against_the_cations_A": 0.479, "effective_charge_of_an_anion_over_that_travel_e": -2.05, "images": {"charge_switched_uC_per_cm2": [0.0, 5.4, 11.8, 19.2, 27.5, 36.0, 43.8, 50.7, 62.8, 75.2, 81.5, 87.4, 91.5], "energy_meV_per_formula_unit": [0.0, 8.5, 28.6, 46.6, 52.9, 47.6, 41.5, 49.1, 68.7, 80.7, 76.4, 67.0, 59.3], "largest_force_left_eV_per_A": 0.06}}, "top": {"r²SCAN+rVV10": {"a_b_c_A": [5.237, 5.057, 5.055], "volume_per_cation_site_A3": 33.47, "by_element": {"Sn": {"coordination": 4.5, "bond_A": 2.205, "bader_charge_e": 1.44}, "Hf": {"coordination": 6.2, "bond_A": 2.116, "bader_charge_e": 2.72}, "O": {"coordination": 3.2, "bond_A": 2.12, "bader_charge_e": -1.36}}, "mean_anion_shifts_from_fluorite_A": {"tetragonal_along_a": 0.326, "polar_along_c": -0.118, "antipolar_along_c": -0.114}}, "gap_eV": {"r²SCAN+rVV10": 3.23, "HSE06": 3.94}}}, "with the layers changing roles": {"motion": "The spacer layers turn polar as the polar ones turn into spacers. Halfway is the Pbcn structure, or the tetragonal one where the antipolar shift vanishes.", "barrier_meV_per_formula_unit": {"r²SCAN+rVV10": 92.7, "r²SCAN": 69.4, "PBEsol": 90.6, "HSE06": 57.3}, "HSE06_along_the_band": {"about": "The r²SCAN+rVV10 top is image 9, where the start is 0. HSE06 was run on each inner image whose r²SCAN+rVV10 energy over the start is positive and exceeds 80% of HSE06's at that top, and its highest counts as its top. Its own path wasn't relaxed.", "energy_by_image_meV_per_formula_unit": {"2": 26.4, "3": 39.9, "4": 35.8, "5": 21.2, "6": 10.4, "7": 22.0, "8": 40.8, "9": 55.1, "10": 57.3, "11": 43.6}}, "another_way": "In r²SCAN+rVV10 this band keeps an antipolar shift halfway, as the Pbcn structure does. A second band to the same state, begun by the tetragonal structure, has a barrier of 83.1 meV per formula unit. So this route's other values aren't for the lowest way to that state.", "polarisation_uC_per_cm2": {"r²SCAN+rVV10": 49.0, "r²SCAN": 46.3, "PBEsol": 49.3, "LDA": 52.3}, "steepest_slope_as_a_field_there_and_back_MV_per_cm": {"r²SCAN+rVV10": [15.2, 10.1], "r²SCAN": [14.4, 12.3], "PBEsol": [14.5, 9.3]}, "reversed_state's_energy_meV_per_formula_unit": {"r²SCAN+rVV10": 43.0, "r²SCAN": 41.2, "PBEsol": 42.1, "LDA": 45.2}, "no_field": "In LDA the band takes another way, or is too irregular for one.", "antipolar_shift_near_halfway_A": {"r²SCAN+rVV10": 0.36, "r²SCAN": 0.37, "PBEsol": 0.37, "LDA": 0.06}, "r²SCAN+rVV10": {"anions'_mean_travel_against_the_cations_A": 0.537, "effective_charge_of_an_anion_over_that_travel_e": -1.96, "images": {"charge_switched_uC_per_cm2": [0.0, 8.7, 19.2, 29.4, 38.4, 44.5, 47.8, 51.6, 56.6, 62.7, 75.3, 88.0, 98.1], "energy_meV_per_formula_unit": [0.0, 13.1, 45.2, 71.7, 81.1, 76.8, 73.1, 77.8, 88.0, 92.8, 81.0, 55.3, 43.0], "largest_force_left_eV_per_A": 0.07}}, "top": {"r²SCAN+rVV10": {"a_b_c_A": [5.478, 4.997, 5.122], "volume_per_cation_site_A3": 35.05, "by_element": {"Sn": {"coordination": 4.9, "bond_A": 2.23, "bader_charge_e": 1.48}, "Hf": {"coordination": 5.7, "bond_A": 2.082, "bader_charge_e": 2.73}, "O": {"coordination": 2.9, "bond_A": 2.088, "bader_charge_e": -1.37}}, "mean_anion_shifts_from_fluorite_A": {"tetragonal_along_a": 0.467, "polar_along_c": -0.075, "antipolar_along_c": 0.31}}, "gap_eV": {"r²SCAN+rVV10": 3.39, "HSE06": 4.06}}}, "across the cation planes": {"motion": "The threefold oxygens go on through a plane of cations, by the Pbcm structure. That moves charge the opposite way to the other two routes.", "barrier_meV_per_formula_unit": {"r²SCAN+rVV10": 143.8, "r²SCAN": 156.5, "PBEsol": 142.5, "LDA": 137.6, "HSE06": 171.9}, "polarisation_uC_per_cm2": {"r²SCAN+rVV10": 66.8, "r²SCAN": 68.4, "PBEsol": 66.4, "LDA": 65.9}, "steepest_slope_as_a_field_there_and_back_MV_per_cm": {"r²SCAN+rVV10": [15.6, 16.1], "r²SCAN": [16.7, 16.8], "PBEsol": [16.9, 17.0], "LDA": [18.1, 17.5]}, "reversed_state's_energy_meV_per_formula_unit": {"r²SCAN+rVV10": -0.1, "r²SCAN": 0.0, "PBEsol": 0.0, "LDA": -0.1}, "r²SCAN+rVV10": {"anions'_mean_travel_against_the_cations_A": 0.673, "effective_charge_of_an_anion_over_that_travel_e": -2.13, "images": {"charge_switched_uC_per_cm2": [0.0, 7.8, 18.8, 32.6, 48.6, 66.9, 85.3, 101.2, 114.4, 125.8, 133.6], "energy_meV_per_formula_unit": [0.0, 9.4, 39.1, 83.5, 125.9, 143.7, 125.8, 83.4, 39.6, 9.4, -0.1], "largest_force_left_eV_per_A": 0.08}}, "top": {"r²SCAN+rVV10": {"a_b_c_A": [5.261, 4.946, 4.99], "volume_per_cation_site_A3": 32.46, "by_element": {"Sn": {"coordination": 4.7, "bond_A": 2.262, "bader_charge_e": 1.45}, "Hf": {"coordination": 6.1, "bond_A": 2.112, "bader_charge_e": 2.71}, "O": {"coordination": 3.1, "bond_A": 2.106, "bader_charge_e": -1.36}}, "mean_anion_shifts_from_fluorite_A": {"tetragonal_along_a": 0.356, "polar_along_c": 0.604, "antipolar_along_c": 0.604}}, "gap_eV": {"r²SCAN+rVV10": 3.23, "HSE06": 3.89}}}}, "easiest_uniform_route": {"r²SCAN+rVV10": "by the tetragonal structure", "r²SCAN": "with the layers changing roles", "HSE06": "with the layers changing roles", "note": "r²SCAN+rVV10 counts the second band with the layers changing roles. The other methods have only the first bands."}, "lowest_free_path_found": {"search": "PET-MAD relaxed 14 paths, towards 3 reversed states. The one that was kept, by its r²SCAN+rVV10 top, began as the route across the cation planes, taken by single rows of oxygen. It has 8 high summits in PET-MAD, of which r²SCAN+rVV10 refined 5. No path began from the second, lower band with the layers changing roles, which might have led to a lower one.", "barrier_meV_per_formula_unit": {"r²SCAN+rVV10": 36.6, "r²SCAN": 42.6, "PBEsol": 36.1, "LDA": 33.5, "HSE06": 48.7}, "PET-MAD": {"deepest_well_on_the_way_under_both_polar_states_meV_per_formula_unit": 8}, "r²SCAN+rVV10": {"barrier_eV_per_cell": 1.17, "barrier_over_the_lowest_uniform_one": 0.45, "rows_of_oxygen_at_the_top": {"under a fifth of the way": 4, "on their way": 4, "over four fifths of the way": 0}}, "top": {"r²SCAN+rVV10": {"a_b_c_A": [5.226, 4.966, 5.065], "volume_per_cation_site_A3": 32.86, "by_element": {"Sn": {"coordination": 5.0, "bond_A": 2.283, "bader_charge_e": 1.45}, "Hf": {"coordination": 6.6, "bond_A": 2.125, "bader_charge_e": 2.72}, "O": {"coordination": 3.3, "bond_A": 2.126, "bader_charge_e": -1.36}}, "mean_anion_shifts_from_fluorite_A": {"tetragonal_along_a": 0.34, "polar_along_c": 0.494, "antipolar_along_c": 0.501}}, "gap_eV": {"r²SCAN+rVV10": 3.12, "HSE06": 3.79}}}, "changes": {"from": "HfO2 with Sn on 6.25% of the cation sites, stress-free", "the barrier to uniform reversal by the tetragonal structure, in meV per formula unit": {"r²SCAN+rVV10": -2.3, "r²SCAN": -4.9, "PBEsol": -0.3, "LDA": 3.3, "HSE06": -3.9, "methods_agree_on_the_sign": "no"}, "the barrier to uniform reversal with the layers changing roles, in meV per formula unit": {"r²SCAN+rVV10": 23.0, "PBEsol": 21.6, "HSE06": 31.5, "methods_agree_on_the_sign": "yes among these, but there is no value in LDA"}, "the barrier to uniform reversal across the cation planes, in meV per formula unit": {"r²SCAN": -24.2, "PBEsol": -26.1, "LDA": -26.6, "HSE06": -25.8, "methods_agree_on_the_sign": "yes"}, "the barrier on the lowest free path found, in meV per formula unit": {"r²SCAN+rVV10": -24.2, "PBEsol": -23.7, "LDA": -25.6, "methods_agree_on_the_sign": "yes"}, "the polarisation that reverses by the tetragonal structure, in μC/cm²": {"r²SCAN+rVV10": -7.0, "r²SCAN": -6.8, "PBEsol": -7.1, "LDA": -7.2, "methods_agree_on_the_sign": "yes"}, "the polarisation that reverses across the cation planes, in μC/cm²": {"r²SCAN+rVV10": -2.6, "r²SCAN": -2.8, "PBEsol": -2.8, "LDA": -2.7, "methods_agree_on_the_sign": "yes"}}, "r²SCAN+rVV10_structure_at_the_top_by_the_tetragonal_structure": {"cell_A": [[10.475, 0.0, 0.0], [0.0, 10.114, 0.0], [0.0, 0.0, 10.11]], "fractional_positions": {"Sn": "0.9739 0.9823 0.0030; 0.2754 0.4752 0.2449", "Hf": "0.9956 0.0112 0.5328; 0.0070 0.2424 0.2697; 0.0095 0.2552 0.7790; 0.9883 0.5130 0.0338; 0.9873 0.5053 0.5194; 0.0057 0.7551 0.2765; 0.0237 0.7398 0.7717; 0.2571 0.0078 0.2742; 0.2606 0.0067 0.7755; 0.2329 0.2401 0.0220; 0.2387 0.2554 0.5204; 0.2619 0.5096 0.7823; 0.2419 0.7461 0.0326; 0.2408 0.7422 0.5142; 0.4921 0.0083 0.0292; 0.4834 0.0039 0.5304; 0.5130 0.2374 0.2854; 0.5012 0.2529 0.7798; 0.5084 0.5147 0.0175; 0.4870 0.5012 0.5249; 0.5081 0.7413 0.2797; 0.5064 0.7520 0.7686; 0.7604 0.0035 0.2834; 0.7540 0.0235 0.7756; 0.7347 0.2497 0.0321; 0.7419 0.2494 0.5310; 0.7563 0.5049 0.2824; 0.7647 0.5170 0.7792; 0.7384 0.7515 0.0354; 0.7488 0.7561 0.5354", "O": "0.1489 0.1275 0.1594; 0.1045 0.1206 0.4007; 0.1458 0.1192 0.6497; 0.1058 0.1202 0.9047; 0.0775 0.3551 0.1078; 0.1591 0.3665 0.3694; 0.0774 0.3558 0.6137; 0.1702 0.3545 0.8623; 0.1425 0.6173 0.1561; 0.0902 0.6385 0.4148; 0.1476 0.6200 0.6558; 0.1147 0.6138 0.9048; 0.0881 0.8615 0.1207; 0.1669 0.8629 0.3677; 0.0881 0.8600 0.6207; 0.1734 0.8537 0.8673; 0.3937 0.1519 0.1475; 0.3555 0.1272 0.4033; 0.3936 0.1408 0.6525; 0.3537 0.1376 0.9001; 0.4134 0.3706 0.3915; 0.3300 0.3987 0.6283; 0.4093 0.3956 0.8894; 0.4027 0.6501 0.1336; 0.3473 0.6205 0.3877; 0.3971 0.6418 0.6415; 0.3629 0.6449 0.8936; 0.3333 0.9068 0.1168; 0.4142 0.8835 0.3806; 0.3356 0.8926 0.6255; 0.4289 0.9054 0.8680; 0.6435 0.1160 0.1545; 0.6088 0.1068 0.4054; 0.6396 0.1277 0.6543; 0.6012 0.1344 0.9047; 0.5696 0.3644 0.1365; 0.6653 0.3540 0.3796; 0.5826 0.3687 0.6374; 0.6610 0.3879 0.8954; 0.6458 0.6146 0.1471; 0.5993 0.6054 0.3938; 0.6477 0.6269 0.6487; 0.6128 0.6368 0.8958; 0.5823 0.8617 0.1308; 0.6680 0.8519 0.3777; 0.5939 0.8732 0.6326; 0.6839 0.8839 0.8927; 0.8932 0.1294 0.1412; 0.8561 0.1433 0.3979; 0.8940 0.1425 0.6479; 0.8447 0.1702 0.8849; 0.8290 0.3978 0.1205; 0.9151 0.3986 0.3649; 0.8273 0.4025 0.6220; 0.9250 0.4193 0.8629; 0.8914 0.6340 0.1609; 0.8456 0.6352 0.4087; 0.8990 0.6385 0.6538; 0.8659 0.6627 0.9039; 0.8372 0.8803 0.1446; 0.9145 0.8973 0.3864; 0.8443 0.8969 0.6455"}}, "notes_on_the_results": {"doubts": ["In LDA the band with the layers changing roles settled on another way than in r²SCAN+rVV10, so its top (80.6 meV per formula unit) isn't counted as this route's barrier."]}, "run_times": ["tighter r²SCAN+rVV10 relaxations of the phases in our DFT code, 5 runs (94 atoms): 54 to 152 s each on 8 vCPUs (AMD EPYC, Intel Xeon).", "one route's r²SCAN+rVV10 relaxations and elastic bands in our DFT code, with starts and steps from PET-MAD, 5 runs (94 atoms): 841 to 1,979 s each on 8 vCPUs (AMD EPYC).", "a search for paths with PET-MAD, and its r²SCAN+rVV10 saddles in our DFT code, 2 runs (94 atoms): 1,100 to 1,461 s each on 16 vCPUs (AMD EPYC).", "r²SCAN+rVV10 single points in our DFT code, with a search for lower electronic states and Bader charges (94 atoms): 1,854 s on 8 vCPUs (Intel Xeon).", "the phases, bands and saddle relaxed again in r²SCAN, in our DFT code, with steps from PET-MAD (94 atoms): 1,571 s on 8 vCPUs (AMD EPYC).", "tighter r²SCAN relaxations of the phases in our DFT code (94 atoms): 283 s on 8 vCPUs (Intel Xeon).", "r²SCAN single points in our DFT code, with a search for lower electronic states (94 atoms): 930 s on 8 vCPUs (Intel Xeon).", "the phases, bands and saddle relaxed again in PBEsol, in our DFT code, with steps from PET-MAD (94 atoms): 1,650 s on 8 vCPUs (Intel Xeon).", "tighter PBEsol relaxations of the phases in our DFT code (94 atoms): 194 s on 8 vCPUs (Intel Xeon).", "PBEsol single points in our DFT code, with a search for lower electronic states (94 atoms): 286 s on 8 vCPUs (Intel Xeon).", "the phases, bands and saddle relaxed again in LDA, in our DFT code, with steps from PET-MAD (94 atoms): 2,761 s on 8 vCPUs (AMD EPYC).", "tighter LDA relaxations of the phases in our DFT code (94 atoms): 158 s on 8 vCPUs (AMD EPYC).", "LDA single points in our DFT code, with a search for lower electronic states (94 atoms): 218 s on 8 vCPUs (Intel Xeon).", "HSE06 single points in our DFT code, with a search for lower electronic states, 2 runs (94 atoms): 77 to 90 s each on one H100.", "r²SCAN+rVV10 single points in our DFT code, with a search for lower electronic states and Berry phases (94 atoms): 1,471 s on 16 vCPUs (AMD EPYC).", "r²SCAN single points in our DFT code, with a search for lower electronic states and Berry phases (94 atoms): 2,084 s on 8 vCPUs (Intel Xeon).", "PBEsol single points in our DFT code, with a search for lower electronic states and Berry phases (94 atoms): 545 s on 8 vCPUs (Intel Xeon).", "LDA single points in our DFT code, with a search for lower electronic states and Berry phases (94 atoms): 544 s on 8 vCPUs (AMD EPYC).", "r²SCAN+rVV10 single points in our DFT code, with a search for lower electronic states (94 atoms): 387 s on 16 vCPUs (Intel Xeon)."]}